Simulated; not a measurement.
{"formula": "CuGeO3", "space_group": "Pmma", "property": "core-level binding energy in X-ray photoemission", "of": {"line": "O 1s"}, "method": {"name": "HSE06 without the valence electrons' spin–orbit coupling, with a core electron taken out of one atom in a supercell of 80 atoms, and the valence electrons relaxed (ΔSCF)", "program": "our DFT code", "known_error": "In our tests without moments, this calculation in HSE06 missed 25 measured lines of B to Ti by 0.45 eV on average, mostly on the low side."}, "notes": ["The spins were started in the crystal's antiferromagnetic order.", "Counted from the valence band's top, an energy tells as much of that top as of the atom's charge, and a spectrum that is counted from the Fermi level would lie higher.", "The sites of O are numbered as the structure lists them, and a value without a site is the mean over its atoms.", "The energies are the calculation's own, with no measured line to set their scale. In the supercell, our DFT code's search for a lower state of the electrons was off. Satellites, vibrations and surfaces are left out.", "The remaining notes are on the crystal's structure and ground state.", "Without a U, the gap in r²SCAN+rVV10 of a compound with moments on an open d shell can be several times too narrow.", "r²SCAN+rVV10 can choose the wrong magnetic order, or give one to a crystal that really has none."], "values": {"binding_energy_from_the_valence_band_top_eV": 527.95, "binding_energy_from_the_valence_band_top_by_site_eV": {"O1": 528.62, "O2": 527.61}, "counted_from": "the valence band's top"}, "structure": {"cell": {"a": 8.23, "b": 2.947, "c": 4.819}, "sites": [["Cu", "2a", 0, 0, 0], ["Ge", "2f", 0.25, 0.5, 0.4337], ["O", "2e", 0.25, 0, 0.6403], ["O", "4j", 0.0776, 0.5, 0.2222]], "relaxed_in": "r²SCAN+rVV10", "starting_structure": "a measured one from the Crystallography Open Database"}, "ground_state": {"method": "r²SCAN+rVV10", "program": "our DFT code", "energy_above_hull_meV_per_atom": 61, "magnetic_order": "antiferromagnetic"}, "notes_on_the_results": {"notes": ["The same calculation in plain r²SCAN gives a mean of 529.82 eV. Part of that difference is the core's own, and alike in all of the element's crystals.", "The hole leaves the supercell charged. Our DFT code adds 0.51 eV for its periodic images, with the electrons' permittivity of 3.8 to 4.8 that it gives in PBEsol+U.", "The remaining notes are on the crystal's structure and ground state.", "An estimate puts this formula's other structure higher. It rests on a stored DFT result in VASP's r²SCAN+rVV10, shifted by a fit to the scale of our DFT code's r²SCAN+rVV10. Only the shift depends on a structure that a learned potential relaxed."]}, "run_times": {"this_property": ["Our DFT code, HSE06 single point (20 atoms, 32 k-points, spin-polarised): 1.8 min on 16 vCPUs (AMD EPYC).", "Our DFT code, PBEsol+U DFPT permittivity and Born charges with their ground state (20 atoms, 90 k-points, 144-point k-mesh for the field's response in a reduced basis, spin-polarised): 8.0 min on 16 vCPUs (Intel Xeon).", "pydefect, image-charge correction: 2 s on 4 vCPUs (AMD EPYC).", "Our DFT code, HSE06 ΔSCF core-level binding energy from a ground state and a core-hole run, 2 runs (80 atoms, 2×2×2 k-mesh, spin-polarised): 60 to 72 min each on 32 vCPUs (Intel Xeon).", "Our DFT code, r²SCAN+rVV10 single point (20 atoms, 32 k-points, spin-polarised): 47 s on 4 vCPUs (Intel Xeon).", "Our DFT code, r²SCAN single point (20 atoms, 32 k-points, spin-polarised): 29 s on 4 vCPUs (Intel Xeon).", "Our DFT code, r²SCAN ΔSCF core-level binding energy from a ground state and a core-hole run, 2 runs (80 atoms, 2×2×2 k-mesh, spin-polarised): 78 s to 1.7 min each on 16 vCPUs (AMD EPYC).", "Together these used 74 vCPU-hours."]}}